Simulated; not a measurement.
{"formula": "Na2TlTiCl6", "space_group": "P1", "property": "refractive index and optical absorption", "method": {"name": "r²SCAN+U+rVV10 by independent particles, moved to HSE06's gap, without excitons, local fields, phonons or spin–orbit coupling", "program": "dft", "known_error": "We have no test on magnets, and in our tests on 54 other crystals with direct gaps over 1.2 eV, it missed the refractive index measured below the gap by 3% on average."}, "notes": ["In a magnet one shift for all transitions is crude, and those within an ion's own shell, which colour many such crystals, are missing. If p, d or f levels of Tl form a band edge, spin–orbit coupling mixes them, which can brighten a weak or forbidden transition, though not one that parity forbids.", "The onsets share the error of HSE06's gap. In our tests on 44 magnetic insulators of 3d metals, HSE06 missed the measured gap, mostly an edge of absorption, by 0.7 eV on average, and was usually too wide.", "Coordinates of k are in the reciprocal axes of the conventional cell.", "The remaining notes are on the crystal's structure and ground state.", "In our tests on five chlorides and bromides, the gap in r²SCAN with a U was up to 1.5 eV too narrow.", "r²SCAN+U+rVV10 can choose the wrong magnetic order, or give one to a crystal that really has none.", "A U can give moments to a compound with one d electron that really has none, as it does the metal SrVO₃, and VO₂, whose ions really pair.", "With a U, an order of the d orbitals can distort a crystal far more than it really does."], "caution": "The crystal's structure or ground state is in some doubt; see the notes after the results.", "values": {"refractive_index_at_long_wavelengths": 1.8, "electronic_permittivity": 3.25, "refractive_index_at_589_nm": 1.85, "refractive_index_at_589_nm_by_polarisation": {"at 65° from a": 1.84, "at 19° from c": 1.85, "at 22° from b": 1.86}, "birefringence_at_long_wavelengths": 0.019, "birefringence_at_589_nm": 0.023, "abbe_number": null, "onset_of_direct_absorption_at_1_per_μm_eV": 2.81, "onset_above_band_gap_eV": 0.15, "onset_of_direct_absorption_at_10_per_μm_eV": 4.7, "direct_absorption_at_589_nm_per_μm": 0, "efficiency_of_an_ideal_solar_cell_0.5_μm_thick_by_direct_absorption_percent": 2.8}, "structure": {"cell": {"a": 6.826, "b": 6.893, "c": 7.434, "alpha": 90.52, "beta": 117.07, "gamma": 119.41}, "sites": [["Na", "1a", 0, 0, 0], ["Na", "1a", 0.047, 0.5278, 0.5693], ["Tl", "1a", 0.4288, 0.7124, 0.148], ["Ti", "1a", 0.3871, 0.1931, 0.5771], ["Cl", "1a", 0.1706, 0.361, 0.335], ["Cl", "1a", 0.2247, 0.2594, 0.7894], ["Cl", "1a", 0.5287, 0.1678, 0.3349], ["Cl", "1a", 0.5314, 0.9745, 0.7918], ["Cl", "1a", 0.8192, 0.567, 0.7872], ["Cl", "1a", 0.9742, 0.8112, 0.3339]], "relaxed_in": "r²SCAN+U+rVV10 (U = 1.4 eV on Ti)", "starting_structure": "a calculated one from the Alexandria database"}, "ground_state": {"method": "r²SCAN+U+rVV10", "program": "dft", "energy_above_hull_meV_per_atom": 40, "magnetic_order": "ferromagnetic", "kind_of_order_is_decided_in_this_method": false}, "notes_on_the_results": {"notes": ["Every transition is moved up by 0.96 eV, which makes the least direct gap 2.70 eV, as in HSE06. The band gap in HSE06 is 2.66 eV, and without phonons nothing is absorbed between the two.", "The transition across r²SCAN+U+rVV10's least direct gap, at the zone-boundary point k = (0.5, 0, 0), is forbidden or nearly so: its Kane energy 2|p|²/m is under 0.01 eV. No transition at that point up to 3.0 eV higher has a mean Kane energy of 1 eV.", "The polarisations' onsets lie close together: their spread, from where one reaches 1 per μm to where all do, is 0.03 eV.", "Up to 10 eV, the mean ε₂, smoothed by 0.1 eV, has peaks of 0.55 at 4.0 eV, 2.5 at 5.7 eV, 4.7 at 7.1 eV and 3.7 at 7.8 eV.", "The mean index rises by 0.0430 from 656 to 486 nm, for an Abbe number of 19.8, which doesn't count, since the crystal absorbs at or near those wavelengths.", "Sunlight (AM1.5G) offers 4.4 mA/cm² above the band gap of 2.66 eV, of which a film 500 nm thick on a mirror, with no reflection at its front, absorbs 1.3. With only the radiative loss of a perfect absorber with that gap, a film's efficiency would be 2.8%.", "The remaining notes are on the crystal's structure and ground state.", "The crystal's relaxation began in space group R3 with 10 atoms in the primitive cell, and didn't keep that symmetry.", "The magnetic order is undecided, since the lowest states are too close to rank with confidence.", "The gap depends on the order: in r²SCAN+U+rVV10 and on the same k-points, another state, with opposed spins and no net moment, has a gap that is 0.12 eV wider."]}, "run_times": {"this_property": ["HSE06 single point with band energies (10 atoms, 3×3×3 k-mesh, bands at 7 k-points, spin-polarised): 77 s on 16 vCPUs (Intel Xeon).", "r²SCAN+U+rVV10 single point with independent-particle optics (10 atoms, 180 k-points, 96 bands, k·p interpolation between the k-points, spin-polarised): 2.6 min on 16 vCPUs (Intel Xeon).", "r²SCAN+U+rVV10 single point with independent-particle optics (10 atoms, 180 k-points, 1 k-point for the optics, 24 empty bands, spin-polarised): 1.8 min on 16 vCPUs (Intel Xeon).", "Together these used 91 vCPU-minutes."]}}